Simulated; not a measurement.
{"formula": "BaTi4O9", "space_group": "Pmmn", "property": "relaxed structure and ground state", "method": {"name": "BLYP", "program": "dft", "in_general": "The crystal is relaxed with density functional theory in a plane-wave PAW code, using BLYP, a GGA functional, with spin. DFT starts from a learned potential's guess (PET-MAD or PET-OMat) where that lies near the starting structure, and from the starting structure too where the guess goes far. A few collinear magnetic orders are tried wherever a moment survives, and the relaxation keeps the starting symmetry unless such an order lowers it. All this is at 0 K, for perfectly ordered crystals, without zero-point energy, spin–orbit coupling, a Hubbard U or long-range dispersion forces."}, "structure": {"origin_choice": 2, "cell": {"a": 3.827, "b": 14.847, "c": 6.475}, "sites": [["Ba", "2a", 0.25, 0.25, 0.2258], ["Ti", "4e", 0.25, 0.5394, 0.6969], ["Ti", "4e", 0.25, 0.6282, 0.2461], ["O", "2b", 0.25, 0.75, 0.1685], ["O", "4e", 0.25, 0.011, 0.3442], ["O", "4e", 0.25, 0.0979, 0.7621], ["O", "4e", 0.25, 0.599, 0.9331], ["O", "4e", 0.25, 0.65, 0.5389]], "relaxed_in": "BLYP", "starting_structure": "a calculated one from the Materials Project", "before_relaxation": {"space_group": "Pmmn", "origin_choice": 2, "cell": {"a": 3.797, "b": 14.599, "c": 6.331}, "sites": [["Ba", "2a", 0.25, 0.25, 0.2123], ["Ti", "4e", 0.25, 0.5378, 0.6934], ["Ti", "4e", 0.25, 0.628, 0.2461], ["O", "2b", 0.25, 0.75, 0.1608], ["O", "4e", 0.25, 0.0104, 0.3493], ["O", "4e", 0.25, 0.0991, 0.7593], ["O", "4e", 0.25, 0.5957, 0.9381], ["O", "4e", 0.25, 0.6509, 0.5425]]}}, "values": {"volume_Å3_per_atom": 13.14, "density_g_per_cm3": 4.27, "formation_energy_eV_per_atom": -3.224, "band_gap_eV": 2.71, "least_direct_gap_eV": 2.92, "magnetic_order": "none"}, "notes_on_the_results": {"notes": ["Relaxed BaTi₄O₉: space group Pmmn, 28 atoms in the primitive cell, 13.14 Å³ per atom, 4.27 g/cm³", "Neighbours: Ba has 10 O (4 at 2.86, 4 at 3.12 and 2 at 3.19 Å) [2 more O at 3.63 Å]. Ti1 has 6 O (5 at 1.77 to 2.08 and 1 at 2.40 Å) [TiO₆ octahedron, uneven bonds, angles 76 to 108°]. Ti2 has 6 O at 1.88 to 2.16 Å [TiO₆ octahedron, uneven bonds, angles 78 to 102°]. O1 has 2 Ti at 1.88 Å (149° apart) and 2 Ba at 3.19 Å. O2 has 4 Ti (2 at 1.98, 1 at 2.16 and 1 at 2.40 Å). O3 has 3 Ti (2 at 1.97 and 1 at 2.08 Å). O4 has 2 Ti at 1.77 and 2.07 Å (162° apart) and 2 Ba at 3.12 Å. O5 has 2 Ti at 1.92 and 1.93 Å (112° apart) and 2 Ba at 2.86 Å. The shortest Ti–Ti distance is 3.16 Å, Ba–Ti 3.70 Å and Ba–Ba 3.83 Å.", "Formation energy: −3.224 eV per atom, from bcc Ba (space group Im-3m), hcp Ti (space group P6_3/mmc) and O₂ molecules.", "Magnetism: no moments survive from a start with parallel spins.", "Band gap (BLYP): 2.71 eV, indirect, from the zone-boundary point k = (0.5, 0.5, 0.5) to Γ. The least direct gap is 2.92 eV, at Γ. Here k is in the reciprocal axes of the conventional cell."]}, "run_times": {"this_calculation": ["BLYP single point, 2 runs (28 atoms): 15 s (24 k-points, spin-polarised) and 24 s (112 k-points) on 4 vCPUs (AMD EPYC).", "BLYP relaxation (28 atoms, 24 k-points, 9 steps): 24 s on 4 vCPUs (AMD EPYC).", "BLYP single point with band energies (28 atoms, 24 k-points, bands at 57 k-points): 10 s on 16 vCPUs (AMD EPYC).", "BLYP single point with band energies (28 atoms, 24 k-points, bands at 22 k-points): 13 s on 4 vCPUs (AMD EPYC).", "Together these used 7.7 vCPU-minutes."]}}